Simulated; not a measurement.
{"formula": "Ta2Tc", "space_group": "I4/mmm", "property": "optical response and colour of a metal", "method": {"name": "r²SCAN", "program": "dft", "known_error": "In our tests on 21 metals, its reflectance near 633 nm missed the measured one by 4 percentage points in the median, but by 19 to 28 in copper, TiN and AuAl₂, and in an earlier test by 38 in VN."}, "notes": ["The spectrum is that of independent particles, without local fields or spin–orbit coupling. The free electrons' damping isn't calculated, but taken as 0.1 eV. The transitions between bands are smeared by 0.1 eV, and their lifetimes, which would smooth peaks and dips, are left out.", "A reflectance is a flat surface's at normal incidence, and the colour is that of its mirror reflection in daylight. They and ε are means over polarisations. The film is free-standing and has that mean ε, and the sunlight is AM1.5G. The sphere is far smaller than the wavelength, and a value for a range is a mean over photon energy.", "The lowest plasmon is taken as the first energy at which ε₁ rises through zero with an ε₂ under 2, or under 5 if that zero is sharp. The strongest peak of energy loss can lie far higher. Over 8 eV ε₁ often grazes zero, so the plasmon can be many eV wide, and another zero could have counted. Its energy hasn't been tested against measurement."], "values": {"unscreened_plasma_energy_of_free_electrons_eV": 5.77, "least_unscreened_plasma_energy_over_polarisations_eV": 4.41, "polarisation_of_plasmon_and_onset": "across c", "lowest_plasmon_eV": 15.2, "interband_onset_eV": null, "reflectance_percent": {"450 nm": 58, "550 nm": 56, "633 nm": 56, "650 nm": 56}, "permittivity_at_633_nm": {"ε1": 15, "ε2": 31}, "interband_ε2": {"0.5 eV": 45, "0.75 eV": 29, "1 eV": 19, "1.25 eV": 16, "1.5 eV": 17, "2 eV": 31, "3 eV": 28, "5 eV": 14}, "colour_CIELAB": {"L*": 80, "a*": 1, "b*": -1, "C*": 2}, "sunlight_absorbed_by_an_opaque_piece_percent": 42, "daylight_through_a_10_nm_film_percent": 14, "width_of_hyperbolic_range_eV": 0.0, "absorption_of_a_small_sphere_in_water_um2_per_um3": {"400 to 700 nm": 7.6, "700 to 1350 nm": 5.2}, "mean_interband_ε2_from_800_to_2500_nm": 24}, "structure": {"cell": {"a": 3.184, "c": 9.836}, "sites": [["Ta", "4e", 0, 0, 0.3406], ["Tc", "2a", 0, 0, 0]], "relaxed_in": "r²SCAN", "starting_structure": "a calculated one from the Alexandria database"}, "ground_state": {"method": "r²SCAN", "program": "dft", "energy_above_hull_meV_per_atom": 0, "magnetic_order": "none"}, "notes_on_the_results": {"notes": ["The free electrons' plasma energy is 5.77 eV (6.3 across c and 4.4 along c). The plasmon is given for light polarised across c, where the crystal conducts best. That polarisation's ε₁ first rises through zero at 1.24 eV, but with an ε₂ of 15 that is too damped to count as a plasmon. The lowest zero that is sharp, or has little loss, is the plasmon at 15.20 eV.", "Up to 8 eV, the mean ε₂ of the transitions between bands has local peaks of 46 at 0.5 eV and 30 at 2.0 eV. For light polarised across c, the ε₂ of the transitions between bands is already over 1 at 0.3 eV, the lowest energy that is looked at, so no onset is given. A clear window, in which it stays under 1 just above the plasmon, is looked for only where the plasmon lies under 5 eV.", "Between 0.5 and 5 eV, a small sphere of it in water absorbs with its most prominent peak at 1.22 eV, where its cross-section for each volume is 7.1 μm² per μm³ and ε is −0.79 + 15i for the polarisation that absorbs most. By 5 eV that cross-section has risen further, to 36. The sphere's plasmon needs ε₁ near −3.5 and a small ε₂.", "From 3.00 eV to 3.44 eV, ε₁ is negative for one polarisation and positive for another, and that is the widest of several such stretches. But to count as hyperbolic it has to be larger in size than ε₂ in both, and no such range is 0.05 eV wide. Within that stretch it comes nearest at 3.32 eV, where ε is −2.1 + 25i across c and 1.8 + 26i along c."]}, "run_times": {"this_property": ["r²SCAN single point with independent-particle optics (3 atoms, 1,200 k-points, 300-point k-mesh for the optics, 52 bands, k·p interpolation between the k-points): 35 s on 4 vCPUs (Intel Xeon)."]}}